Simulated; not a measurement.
{"property": "migration barrier of a dopant or an impurity", "host": "InGaZnO4", "host_structure": "ordered crystalline", "guest": "As", "defect": "interstitial As", "charge": 3, "unpaired_electrons": 0, "choice_of_charge": "A rough first look in r²SCAN tried the charges +5, +3, +1 and −1. This one was taken as the lowest of those over part of the gap. It needn't be the stable one at a given Fermi level.", "definition": "The highest point of the lowest path that was found on which the guest can travel without end in at least one direction, counted from the defect's lowest form (a form is a relaxed local minimum), at a fixed charge and spin. As for diffusion in equilibrium, the path needn't pass through that form, though a guest that starts there has to get out of it first. The guest may take a host atom's site while that atom stays beside it (within 3.3 Å for the lowest form, unless the path has a lower one, and about 4.6 Å on the way, or 0.3 Å more in the larger cell). It leaves out the energy to form the defect, and any trapping at others.", "method": "Plane-wave PAW DFT in our DFT code, on the host's r²SCAN lattice, with the supercell fixed and all atoms free. Forms were relaxed from many starts and joined by climbing-image elastic bands, in r²SCAN at 420 eV, in 84 sites with one mean-value k-point. The search then went on from its low forms and hops in 252 sites with one mean-value k-point. In all it took 267 relaxations and 229 bands in r²SCAN. r²SCAN's barrier is from single points on the deciding structures, at 520 eV with 2×2×2 k-points. HSE06's adds to each of those the change from r²SCAN to HSE06 in the 84-site cell, where both relaxed the forms and the bands. HSE06 had no search of its own. The barrier has no spin polarisation. Single points at 420 eV, with the searches' k-points, then tested the lowest form and the highest saddle against r²SCAN's triplet and, if that lay under 2.5 eV above, against a start with opposite spins. Warnings about magnetism can come from those. A charged cell has a uniform background, and no correction, which would nearly cancel in a barrier. There is no zero-point, thermal, spin–orbit or added dispersion term.", "known_errors": "Against measured barriers of interstitials, r²SCAN missed 13 in covalent semiconductors, mostly silicon, by 0.11 eV on average (at worst 0.75 too low); 5 of H, Li and He in TiO₂, SnO₂ and In₂O₃ by 0.42 eV on average (at worst 1.15 too low); and 10 loosely measured ones, most in nitrides, by 0.43 eV on average (at worst 1.15 too low). HSE06 did about as well. None was of a halogen or in HfO₂, ZrO₂ or Al₂O₃, and a measured barrier can include trapping or be along a harder direction. The search can miss a lower form or path. A second one, with other random starts and twice the effort, moved 3 of 97 barriers by over 0.1 eV. VASP, on the same structures, came within 0.02 eV of 18 r²SCAN barriers of closed-shell defects in hosts with a gap, on average, and 0.11 at worst.", "migration_barrier_eV": {"r2SCAN": 1.5, "HSE06": 1.45}, "r2SCAN_barrier_is_for_travel": "along [0 1 0]", "directions": {"about": "These are r²SCAN's as relaxed, and those by extent count from form A. Directions and planes are in the conventional cell, and stand for their equivalents, which together may span more dimensions than one path does. All but the lowest had a lighter search, and so are upper bounds.", "r2SCAN_barriers_by_extent_of_travel_eV": {"along [0 1 0]": 1.5, "within the (0 0 1) plane": 1.75, "in all three dimensions": 3.4}}, "path": {"about": "Structures and energies here are r²SCAN's as relaxed, before the final single points, and energies count from form A. A letter stands for all of a form's copies by symmetry, and a hop may be taken either way. Up to five of the lowest forms are listed, with those on the path. Other atoms than those named may lie well off their sites.", "forms": {"A": {"r2SCAN_energy_eV": 0.0, "is": "As between the sites, with a displaced In atom 2.4 Å from it. Nearest to the guest are 4 O at 1.77 to 1.98 Å."}, "B": {"r2SCAN_energy_eV": 0.05, "is": "As 0.3 Å from a site of Ga, with a displaced Ga atom 2.6 Å from it. Nearest to the guest are 3 O at 1.74 to 1.84 Å."}, "C": {"r2SCAN_energy_eV": 0.06, "is": "As 0.3 Å from a site of Zn, with a displaced Zn atom 2.7 Å from it. Nearest to the guest are 3 O at 1.76 to 1.91 Å."}, "D": {"r2SCAN_energy_eV": 0.12, "is": "As between the sites, with a displaced In atom 2.4 Å from it. Nearest to the guest are 4 O at 1.81 to 1.88 Å."}, "E": {"r2SCAN_energy_eV": 0.52, "is": "As 0.3 Å from a site of Ga, with a displaced Ga atom 2.6 Å from it. Nearest to the guest are 3 O at 1.79 to 1.82 Å."}, "F": {"r2SCAN_energy_eV": 0.72, "is": "As between the sites. Nearest to the guest are 4 O at 1.78 to 1.96 Å."}, "G": {"r2SCAN_energy_eV": 0.72, "is": "As between the sites. Nearest to the guest are 3 O at 1.79 Å."}, "H": {"r2SCAN_energy_eV": 0.83, "is": "As between the sites. Nearest to the guest are 3 O at 1.77 to 1.85 Å."}}, "hops": [{"hop": 1, "between": ["F", "A"], "largest_moves": "O by 1.0 Å and As by 1.0 Å", "r2SCAN_energies_along_it_eV": [0.72, 1.03, 0.66, 0.18, 0.0]}, {"hop": 2, "between": ["F", "H"], "largest_moves": "As by 1.4 Å", "r2SCAN_energies_along_it_eV": [0.72, 0.87, 1.5, 1.19, 1.14, 0.98, 0.83], "is_the_highest": true}, {"hop": 3, "between": ["G", "H"], "largest_moves": "O by 0.5 Å, As by 0.5 Å, In by 0.5 Å and O by 0.4 Å", "r2SCAN_energies_along_it_eV": [0.72, 0.75, 0.84, 1.0, 0.83]}], "a_sequence_of_hops_that_repeats": [1, 2, 3, 3, 2, 1], "at_the_highest_saddle": "Nearest to the guest are 4 O at 1.82 to 2.18 Å."}, "r2SCAN_as_relaxed_by_sites_in_the_supercell_eV": {"84": 1.37, "252": 1.5, "84, for the larger cell's form and saddle": 1.52}, "structures": {"about": "The cells are the host's r²SCAN ones. The atoms are those within 4.5 Å of the guest, in Å from it, as r²SCAN relaxed them. The saddle needn't lie beside the lowest form.", "space_group": "P2/m (10)", "conventional_cell_ang": [[5.758, 0.0, 0.0], [0.0, 3.296, 0.0], [-2.003, 0.0, 8.598]], "supercell_ang": [[7.76, 9.887, -8.598], [7.76, -9.887, -8.598], [-9.513, 9.887, -8.598]], "lowest_form": ["As 0.00 0.00 0.00", "O 0.10 0.00 -1.77", "O -0.99 1.60 -0.02", "O -0.99 -1.60 -0.02", "O 1.98 0.00 -0.07", "In 0.01 0.00 2.44", "Ga 2.08 0.00 -2.04", "Zn -1.07 1.81 -2.04", "Zn -1.07 -1.81 -2.04", "O 1.03 1.81 2.34", "O 1.04 -1.81 2.34", "O -2.09 0.00 2.41", "In 0.00 3.32 1.18", "In 0.00 -3.32 1.18", "In 2.89 1.68 1.21", "In 2.89 -1.68 1.21", "In -2.94 1.64 1.18", "In -2.94 -1.65 1.18", "O 1.89 3.25 0.04", "O 1.89 -3.25 0.04", "O -3.82 0.00 0.05", "O 2.87 1.68 -2.15", "O 2.88 -1.68 -2.15", "O 0.09 3.34 -2.24", "O 0.09 -3.34 -2.24", "O -2.99 1.65 -2.12", "O -2.99 -1.66 -2.12", "Ga 1.93 3.30 -1.91", "Ga 1.93 -3.31 -1.91", "Ga -3.88 0.00 -1.90", "O 1.80 0.00 -3.99", "O -1.91 3.21 2.28", "O -1.91 -3.22 2.28", "O 3.75 0.00 2.31", "O -0.83 -1.59 -4.09", "O -0.83 1.59 -4.09", "O -0.15 0.00 4.49"], "highest_saddle": ["As 0.00 0.00 0.00", "O -1.04 1.48 0.20", "O 1.57 0.94 -0.06", "O -0.40 0.34 -1.92", "O -1.84 -1.17 0.11", "O 0.32 -1.06 2.14", "In 0.71 -1.58 -1.95", "Zn 1.55 0.56 2.16", "In -2.58 0.40 -1.23", "In 0.70 2.29 -1.62", "Ga -1.61 -1.23 2.08", "O 1.45 -2.80 -0.27", "O 0.45 2.15 2.38", "Ga -1.41 2.04 2.12", "O -2.44 0.46 2.30", "Zn 1.37 -2.76 1.76", "In 3.49 0.50 -1.07", "O 2.69 -1.14 -2.30", "O -0.65 -3.07 -2.23", "In -2.46 -2.88 -1.07", "O 1.46 3.78 -0.23", "O 3.46 0.47 2.13", "O 2.70 2.11 -2.29", "Zn -0.42 0.45 -4.22", "O -3.40 -1.25 -2.27", "O 0.63 -1.24 -4.10", "O -2.41 -2.90 2.20", "Zn 1.43 3.75 1.74", "O -4.36 0.49 -0.11", "O -0.60 3.82 -2.12", "O 1.34 0.45 4.25", "O -3.28 2.14 -2.20"]}, "warnings_in_any_run_including_those_set_aside": {"cutoff_below_recommended": "The cutoff of 420 eV is below the recommended 500 eV.", "neb_end_point": "The last end point is at least 0.859 eV higher than another geometry on the same side of the energy maximum, so the barrier from this end point is underestimated.", "lost_moment": "An atom or the cell lost its initial magnetic moment."}, "run_times": ["a first look at one charge, with several r²SCAN relaxations side by side, in our DFT code (85 atoms): 210 s on 16 vCPUs (AMD EPYC).", "a stretch of the search, which is many r²SCAN relaxations and elastic bands, in our DFT code, 10 runs (85 to 253 atoms): 1,028 to 7,336 s each on 16 vCPUs (AMD EPYC).", "r²SCAN single point, in our DFT code, 2 runs (85 atoms): 18 to 28 s each on 16 vCPUs (AMD EPYC).", "r²SCAN single point, at the higher cutoff and on the finer mesh, in our DFT code, 7 runs (253 atoms): 263 to 380 s each on 16 vCPUs (AMD EPYC).", "relaxations in r²SCAN and then in HSE06, in our DFT code, 3 runs (85 atoms): 79 to 87 s each on 16 vCPUs (AMD EPYC).", "elastic bands in r²SCAN and then in HSE06, with their ends' relaxations, in our DFT code, 4 runs (85 atoms): 394 to 754 s each on 16 vCPUs (AMD EPYC, Intel Xeon).", "HSE06 single point, in our DFT code (85 atoms): 65 s on 16 vCPUs (AMD EPYC).", "r²SCAN single points that test a closed shell against spin-polarised states, in our DFT code (253 atoms): 666 s on 16 vCPUs (AMD EPYC).", "r²SCAN and HSE06 single points that test a closed shell against spin-polarised states, in our DFT code, 2 runs (85 atoms): 355 to 385 s each on 16 vCPUs (AMD EPYC)."]}